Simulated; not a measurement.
{"formula": "Pb2Mn3(HPO4)2(PO4)2", "space_group": "P2_1/c", "property": "a calculation that gave no result", "of": {"calculation": "magnetocrystalline anisotropy", "settings": {"functional": "r2SCAN", "self-consistent": false}}, "method": {"name": "magnetocrystalline anisotropy, for the crystal as relaxed in r²SCAN+U (U = 1.7 eV on Mn)", "program": "dft"}, "notes": ["The remaining notes are on the crystal's structure and ground state.", "In our tests on oxides of divalent Mn or Ni, the gap in r²SCAN with a U was mostly too narrow, by up to 1.8 eV.", "With spin–orbit coupling a gap in r²SCAN+U is usually too narrow, so it needn't be nearer the real one than the gap without.", "r²SCAN+U can choose the wrong magnetic order, or give one to a crystal that really has none."], "caution": "The crystal's structure or ground state is in some doubt; see the notes after the results.", "structure": {"cell": {"a": 7.949, "b": 8.927, "c": 9.6, "beta": 100.9}, "sites": [["Pb", "4e", 0.4085, 0.0253, 0.2532], ["Mn", "2a", 0, 0, 0], ["Mn", "4e", 0.1063, 0.6377, 0.0923], ["H", "4e", 0.3976, 0.1722, 0.9285], ["P", "4e", 0.1414, 0.2051, 0.7314], ["P", "4e", 0.3418, 0.7047, 0.4338], ["O", "4e", 0.0489, 0.181, 0.8566], ["O", "4e", 0.0748, 0.0975, 0.6081], ["O", "4e", 0.1144, 0.1299, 0.1825], ["O", "4e", 0.2499, 0.6073, 0.5283], ["O", "4e", 0.2932, 0.6701, 0.2764], ["O", "4e", 0.317, 0.6307, 0.9706], ["O", "4e", 0.3377, 0.186, 0.7821], ["O", "4e", 0.4604, 0.1654, 0.0347]], "relaxed_in": "r²SCAN+U (U = 1.7 eV on Mn)", "starting_structure": "a measured one from the Crystallography Open Database"}, "ground_state": {"method": "r²SCAN+U", "program": "dft", "energy_above_hull_meV_per_atom": 0, "magnetic_order": "antiferromagnetic"}, "notes_on_the_results": {"notes": ["The anisotropy is not settled, since the spins' response to spin–orbit coupling comes out unstable. An unstable response may be the method's fault, or the calculated collinear order may be no minimum.", "The remaining notes are on the crystal's structure and ground state.", "In rougher runs, whose k-points may differ, another magnetic order lies only 2.8 meV per Mn above the one that is given, and has a gap in r²SCAN+U that is about 0.4 eV narrower.", "The ground state's band edges weren't searched for again with spin–orbit coupling, so its gap with that may be too wide."]}, "run_times": {"this_calculation": ["r²SCAN single point with force-theorem magnetic anisotropy, stopped by an error, 3 runs (54 atoms, 18 k-points, spin-polarised): 2.4 to 4.1 min each on 16 vCPUs (AMD EPYC), summing to 8.9 min."]}}